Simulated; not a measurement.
{"formula": "Zr2Ni2AlBi", "space_group": "I-42d", "property": "band gap", "method": {"name": "HSE06, without phonons or spin–orbit coupling, but for the values that name the coupling", "program": "dft", "known_error": "In our tests on eight compounds of Cr, Fe, Co or Ni without moments, HSE06's gap was always wider than the measured one, by 0.5 to 2.3 eV, about as much as it lay above plain r²SCAN's."}, "notes": ["The change that spin–orbit coupling makes to the gap is from HSE06 made self-consistent with it."], "values": {"band_gap_eV": 0.67, "gap_type": "direct", "valence_top_at": "Γ", "conduction_bottom_at": "Γ", "least_direct_gap_eV": 0.67, "band_gap_with_spin_orbit_eV": 0.67, "least_direct_gap_with_spin_orbit_eV": 0.67}, "structure": {"cell": {"a": 6.09, "c": 12.172}, "sites": [["Zr", "8c", 0, 0, 0.2425], ["Ni", "8d", 0.2361, 0.25, 0.125], ["Al", "4a", 0, 0, 0], ["Bi", "4b", 0, 0, 0.5]], "relaxed_in": "r²SCAN", "starting_structure": "a calculated one from the Open Quantum Materials Database"}, "ground_state": {"method": "r²SCAN", "program": "dft", "energy_above_hull_meV_per_atom": 0, "band_gap_eV": 0.69, "band_gap_with_spin_orbit_eV": 0.67, "magnetic_order": "none"}, "notes_on_the_results": {"notes": ["The coupling changes the ground state's gap, and its direct gaps on average, by so little that the bands are taken not to be inverted by it."]}, "run_times": {"this_property": ["HSE06 single point with band energies (12 atoms, 75 k-points, bands at 7 k-points): 63 s on 16 vCPUs (AMD EPYC).", "HSE06+SOC single point with band energies (12 atoms, 75 k-points, bands at 2 k-points): 5.0 min on 32 vCPUs (AMD EPYC).", "Together these used 2.9 vCPU-hours."]}}